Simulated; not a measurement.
{"formula": "CaPdF4", "space_group": "I4/mcm", "property": "lattice thermal conductivity", "of": {"temperature_K": 600}, "method": {"name": "the phonons' Boltzmann equation with three-phonon, four-phonon and isotope scattering, and wave-like tunnelling between branches, on forces from r²SCAN", "program": "The DFT code, phono3py 4.13 and FourPhonon 1.3, with our own scripts for the force constants", "known_error": "In our test of r²SCAN near 300 K on 7 crystals with such strongly damped phonons, it was typically a factor of 1.4 from the measured value, and mostly too low."}, "notes": ["The crystal is taken as perfectly ordered, and any mixing of its elements on one kind of site, as in a solid solution, would usually lower the conductivity, and greatly if their masses differ widely.", "The conductivity is a mean over directions, for the perfect lattice as it is at 0 K, whether or not that survives to this temperature.", "The force constants were fitted to the forces in 76 randomly displaced supercells, with Born charges found by perturbation theory with r²SCAN.", "The strongest bonds set the cubic forces' share, which says little of a loosely held atom.", "The carriers' medians are weighted by the heat that each mode carries, and that of the free path needn't be the product of the other two. These medians follow whichever modes still carry the heat, so more scattering can raise them.", "Branches are counted from the lowest at each wavevector.", "The phonons' mesh has 810 wavevectors, and a listed mode's share of the heat is that of all its equivalent wavevectors together. The modes nearest Γ also stand for the longer waves that the mesh misses, so their shares, and those of the lowest frequencies, depend on the mesh.", "Tunnelling between branches is in the conductivity, and is left out of the shares of the heat and of the medians.", "The grains' walls are taken to scatter every phonon. The values by axis within one grain have the bulk crystal's tunnelling.", "Wavevectors q are in the reciprocal axes of the conventional cell.", "The remaining notes are on the crystal's structure and ground state.", "In our tests on compounds of Rh, Ir, Pd, Pt or Au with oxygen or a halogen, the gap in r²SCAN was typically 30 to 50% narrower than HSE06's, which may itself be too wide."], "caution": "Some of these results are doubtful; see the notes after them.", "structure": {"cell": {"a": 5.529, "c": 10.53}, "sites": [["Ca", "4a", 0, 0, 0.25], ["Pd", "4d", 0, 0.5, 0], ["F", "16l", 0.1766, 0.6766, 0.136]], "relaxed_in": "r²SCAN", "starting_structure": "a calculated one from the Materials Project"}, "values": {"conductivity_W_per_m_K": 3.1, "conductivity_by_axis_W_per_m_K": {"a": 2.8, "b": 2.8, "c": 3.6}, "isotopically_pure_conductivity_W_per_m_K": 3.1, "conductivity_in_100_nm_grains_W_per_m_K": 2.6, "conductivity_by_axis_within_one_100_nm_grain_W_per_m_K": {"a": 2.4, "b": 2.4, "c": 3.0}, "frequency_below_which_heat_is_carried_in_100_nm_grains_cm-1": {"50%": 74, "90%": 210}, "percent_of_heat_by_the_lowest_three_branches_in_100_nm_grains": 72, "lattice_thermal_diffusivity_mm2_per_s": 1.0, "isochoric_heat_capacity_MJ_per_m3_K": 2.96, "heat_carriers": {"median_free_path_nm": 11, "median_speed_km_per_s": 2.6, "median_lifetime_ps": 3.8, "percent_of_heat_capacity_that_carries_half_the_heat": 1.2}, "frequency_below_which_heat_is_carried_cm-1": {"50%": 63, "90%": 192}, "percent_of_heat_by_frequency_cm-1": {"0 to 50": 36, "50 to 100": 40, "100 to 150": 10, "150 to 200": 6, "200 to 250": 3, "250 to 300": 2, "over 300": 3}, "percent_of_heat_by_branch": {"1": 30, "2": 24, "3": 23, "4": 3, "5": 1, "6": 1, "7 to 36": 18}, "modes_that_carry_the_most_heat": [{"branch": 1, "at": "q = (1/9, 0, 1/5)", "equivalent_wavevectors": 8, "frequency_cm-1": 24, "speed_km_per_s": 2.6, "lifetime_ps": 36, "percent_of_heat": 3.9}, {"branch": 3, "at": "q = (1/9, 0, 1/5)", "equivalent_wavevectors": 8, "frequency_cm-1": 50, "speed_km_per_s": 5.3, "lifetime_ps": 7.2, "percent_of_heat": 3.2}, {"branch": 3, "at": "q = (0, 0, 1/5)", "equivalent_wavevectors": 2, "frequency_cm-1": 37, "speed_km_per_s": 5.7, "lifetime_ps": 20, "percent_of_heat": 2.8}, {"branch": 3, "at": "q = (1/9, 0, 0)", "equivalent_wavevectors": 4, "frequency_cm-1": 32, "speed_km_per_s": 4.8, "lifetime_ps": 13, "percent_of_heat": 2.8}, {"branch": 1, "at": "q = (1/9, 0, 0)", "equivalent_wavevectors": 4, "frequency_cm-1": 20, "speed_km_per_s": 3.0, "lifetime_ps": 29, "percent_of_heat": 2.5}, {"branch": 2, "at": "q = (1/9, 0, 0)", "equivalent_wavevectors": 4, "frequency_cm-1": 20, "speed_km_per_s": 3.0, "lifetime_ps": 21, "percent_of_heat": 1.8}, {"branch": 2, "at": "q = (1/9, 0, 1/5)", "equivalent_wavevectors": 8, "frequency_cm-1": 28, "speed_km_per_s": 3.0, "lifetime_ps": 13, "percent_of_heat": 1.8}, {"branch": 2, "at": "q = (1/9, 1/9, 1/5)", "equivalent_wavevectors": 8, "frequency_cm-1": 32, "speed_km_per_s": 2.8, "lifetime_ps": 16, "percent_of_heat": 1.8}], "heat_capacity_weighted_anharmonic_linewidth_percent_of_frequency": 5.8, "cubic_forces_at_classical_thermal_displacements_percent_of_harmonic": 28, "four_phonon_percent_of_heat_carrying_phonons_scattering": 11, "tunnelling_percent_of_conductivity": 17}, "ground_state": {"method": "r²SCAN", "program": "dft", "energy_above_hull_meV_per_atom": 8, "magnetic_order": "none"}, "notes_on_the_results": {"notes": ["The conductivity would be 11% higher without four-phonon scattering, and 1% lower in the relaxation-time approximation.", "Our own correction for the longest sound waves, which phono3py's mesh samples poorly, gives 9% of the conductivity.", "Tunnelling isn't calculated again for the mean values without four-phonon scattering, with one isotope of each element and in grains, but is held at 0.52 W/(m K).", "By the fitted force constants, the lowest optical mode at Γ is 109 cm⁻¹, moving the atoms mostly along c, with 64% of its kinetic energy on Pd and 36% on F; and the lowest mode of the waves that double the cell, at q = (1/2, 0, 1/2), is 82 cm⁻¹, with 53% of its kinetic energy on Pd, 33% on F and 15% on Ca.", "At 600 K its phonons are strongly damped. Heat then also shifts their frequencies, which is left out, and can change the value by a third or more.", "A separate calculation of its harmonic spectrum, by frozen waves, found no imaginary mode at its own wavevectors.", "The remaining notes are on the crystal's structure and ground state.", "Learned potentials relaxed some other structures of this formula and put them higher, and DFT didn't calculate them, so one may still be lower."]}, "run_times": {"this_property": ["Drawing of randomly displaced supercells: 1 s on 4 vCPUs (AMD EPYC).", "r²SCAN single point, 76 runs: from 10 s (36 atoms, 18 k-points) to 29 s (60 atoms, 24 k-points) on 16 vCPUs, summing to 19 min.", "r²SCAN single point, 4 runs (36 atoms, 12 k-points): 21 to 22 s each on 4 vCPUs (AMD EPYC), summing to 85 s.", "r²SCAN DFPT permittivity and Born charges with their ground state (12 atoms, 147 k-points, further k-points of its own for the field's response): 15 s on 16 vCPUs (AMD EPYC).", "phono3py and FourPhonon, phonon Boltzmann transport with three-phonon scattering and randomly sampled four-phonon processes, after a fit of force constants to given forces (12 atoms, 810 three-phonon q-points): 2.8 min on 16 vCPUs (AMD EPYC).", "Together these used 6.0 vCPU-hours."]}}